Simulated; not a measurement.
{"formula": "Ag2TeSe3", "space_group": "Cc", "property": "orbital make-up of the electronic states", "method": {"name": "r²SCAN+rVV10, with Löwdin's projections of the states", "program": "our DFT code", "known_error": "In our tests on 61 crystals, our DFT code and VASP agreed within 0.05 eV on a centre and 1 point on a share nine times in ten, but another choice of orbitals often changes a share by 10 to 60% of itself, and typically moves a centre by 0.1 eV, or by 0.3 for an early metal's d and 0.7 for a metal's p."}, "notes": ["Our DFT code projects the states on free atoms' orbitals, made orthogonal by Löwdin's method, and our own script averages over energy, so counts and shares are approximate.", "A shell's centre is the mean energy of the middle 80% of its filled states, over all its element's atoms, and its marks are the means around their 10% and 90% points. Its count includes its share of the bonds, so a formally empty shell has one too.", "Energies are from the Fermi level, and states are counted down to −12 eV, or −17 for Te 5s, Te 5p and Se 4p. A shell may have gaps between its marks, so its centre is a mean and needn't be a level. Weight in a distant band can pull a mark far out, and the centre too.", "Densities of states are of both spins, and are converged to about 5%, except beside narrow peaks and in dips. Those at the Fermi level are averaged over about 0.1 eV, so beside a steep edge they take in its tail.", "The rest of the states lies in shells that aren't named, such as most elements' outer s, or in no orbital, as between the atoms. Most metals' empty p shells aren't projected on, so their neighbours' counts and shares take in part of that weight.", "These states are calculated without spin–orbit coupling, which would split Se 4p and Te 5p.", "The remaining notes are on the crystal's structure and ground state.", "r²SCAN+rVV10 puts Cu's and Ag's filled d levels too high, so such a compound's gap is typically 0.6 to 1.1 eV too narrow, and can close."], "caution": "The crystal's structure or ground state is in some doubt; see the notes after the results.", "values": {"filled_shells": {"Ag 4d": {"electrons_per_atom": 9.8, "centre_eV": -3.98, "lower_mark_eV": -5.0, "upper_mark_eV": -2.6}, "Te 5s": {"electrons_per_atom": 1.9, "centre_eV": -12.2, "lower_mark_eV": -15.3, "upper_mark_eV": -5.4}, "Te 5p": {"electrons_per_atom": 3.4, "centre_eV": null, "lower_mark_eV": null, "upper_mark_eV": -1.9}, "Se 4p": {"electrons_per_atom": 4.6, "centre_eV": -3.42, "lower_mark_eV": -6.0, "upper_mark_eV": -0.9}}, "states_at_the_fermi_level_per_eV_per_atom": 0.059, "mean_states_per_eV_per_atom_in_ranges_from_the_fermi_level": {"−1.5 to 0 eV": 0.45, "−0.3 to 0 eV": 0.13, "0 to 0.3 eV": 0.23, "0 to 1.5 eV": 0.36}, "shares_at_the_fermi_level_percent": {"Se 4p": 50, "Te 5p": 27, "Ag 4d": 10, "Te 5s": 2, "the rest": 11}, "states_at_the_fermi_level_per_eV_per_atom_of_its_element": {"Ag 4d": 0.018, "Te 5s": 0.007, "Te 5p": 0.097, "Se 4p": 0.059}}, "structure": {"cell": {"a": 6.919, "b": 12.022, "c": 7.983, "beta": 124.62}, "sites": [["Ag", "4a", 0, 0.003, 0], ["Ag", "4a", -0.0092, 0.3349, 0.5084], ["Te", "4a", 0.0079, 0.33, 0.014], ["Se", "4a", 0.4813, 0.3443, 0.2291], ["Se", "4a", 0.4883, -0.0056, 0.2264], ["Se", "4a", 0.4897, 0.3229, 0.7483]], "relaxed_in": "r²SCAN+rVV10", "starting_structure": "a calculated one from the Alexandria database"}, "ground_state": {"method": "r²SCAN+rVV10", "program": "our DFT code", "energy_above_hull_meV_per_atom": 4, "magnetic_order": "none"}, "notes_on_the_results": {"notes": ["Part of Te 5p lies far down, among the s bands, which pull its lower mark down to −10.4 eV, and can pull its centre too, which comes out at −4.92 eV, so neither is given as a value.", "Within 1.5 eV of the Fermi level the density of states, per eV and atom and averaged over about 0.1 eV, is highest (0.59) at −1.15 eV. Within 1.5 eV of the Fermi level it is lowest (0.044) at −0.05 eV.", "The remaining notes are on the crystal's structure and ground state.", "The crystal's relaxation moved far from the starting structure."]}, "run_times": {"this_property": ["Our DFT code, r²SCAN+rVV10 single point with density of states (12 atoms, 6×6×6 k-mesh, 1,440-point k-mesh for the density of states): 2.8 min on 16 vCPUs (AMD EPYC)."]}}